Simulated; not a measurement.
{"step": "Si2Cl6* → 2 SiCl3*", "covered_by": "Me-amd*, 4 in the cell, or 2.6 a nm²", "abbreviations": {"Me-amd": "N,N'-dimethylacetamidinate, C4H9N2"}, "face": "CoSi(100)", "about": "Part of a network of reactions for the thermal atomic layer deposition of CoSi on itself. The slab was cut from the crystal at rev-vdW-DF2's lattice (a = 4.419 Å), and is 7.5 Å thick, with its lowest 50% of atoms held and Co and Si outermost. In rev-vdW-DF2 it had the lowest surface energy, by only 1 to 3%, of 29 endings of 6 low-index faces that aren't polar, each in its smallest cell, at chemical potentials midway between those of the film's equilibria with its two neighbouring solids. In rev-vdW-DF2's tests of this slab with Cl, CO and an adatom, a finer k-mesh than the energies' moved an energy of adsorption by up to 0.008 eV (0.5%), a wider cell (where the site was the same) by 0.005 eV (0.3%), and more held layers by 0.01 eV (0.7%), where the percentages are of those energies' mean size. The clean slab has no moment in rev-vdW-DF2, but r²SCAN+rVV10 has a magnetic state that is 20 meV an atom lower, which isn't used.", "method": "Plane-wave PAW DFT in our DFT code. rev-vdW-DF2 made the structures and vibrations, from starts that learned potentials proposed, and r²SCAN+rVV10, optB88-vdW and RPBE are single points on those structures. optB88-vdW is close kin to rev-vdW-DF2, so their agreement shows little. RPBE has no dispersion, so it binds large fragments too weakly, to the slab and to each other. A star marks what is adsorbed. Energies are electronic, with no zero-point energy unless they say so. PET-MAD ran with D3 dispersion. The slab is Co64Si64, with its lowest 64 atoms held, in a cell of 1.56 nm² by 27.5 Å, with a dipole correction. Its k-mesh is 2×2 shifted for structures and 2×2 shifted for energies, which are extrapolated from a Gaussian smearing of 0.2 eV. Each energy had a search for lower electronic states. rev-vdW-DF2's also tested for a magnet, and the other methods have spin only where it found one. In a bond or a structure the slab's atoms are marked (s) and the layer's (l), and z is from the slab's highest atom under the layer alone. Atoms count as bonded within 1.22 times the sum of their covalent radii plus 0.1 Å, and hollows of different stacking aren't told apart. Wavenumbers are with the slab held still, so by the reduced mass the stretch of a bond to one of its atoms is too low, by up to about half where that atom is much the lighter. The layer is held still too, so the stretch of a heavy atom's bond to one of its light atoms can be several times too low. The layer's copies are spectators, and whatever the equation names is added to them. Every structure has that same count, which stay whole on the slab but are arranged anew, and its energy is taken against the layer alone, as its own search arranged it, which needn't be the lowest way. What is added can squeeze the spectators into the rest of a small cell, which can cost more than on a wide face at this coverage. Only a metal atom that is added, bare or in a complex, may bond to spectators, and not if one of its ligands is their like. Any other bond to one counts as another species, and so as another step. Whether such a layer would form, or last at a process's temperature, isn't tested here. Each reactant and product is at its lowest found, in a cell of its own with the whole layer. But Si2Cl6* was sought by landing the free molecule, so a lower form may lie behind a barrier. A path may pass through such a form, and the values still count from the given one.", "the_layer_alone_in_rev-vdW-DF2": {"copies_by_their_bonds": {"N to 1 Co; N to 1 Si": 4}}, "search": "The learned potential PET-MAD began 18 scans and 40 guesses with the bonds half made, tried tops in 112 further arrangements of the spectators, and refined the lowest. DFT tried 2 of its lowest paths, and a lower one may exist. Moves between sites, of the spectators too, are taken to be faster than the step.", "known_errors": ["Against 15 barriers of small molecules on Ru, Rh, Ir and NiAl, derived from measurements (three are those of functionals that match molecular beams, one of them RPBE), the mean absolute error was 0.41 eV (46% of the mean size) in rev-vdW-DF2, 0.50 (55%) in r²SCAN+rVV10, 0.35 (39%) in optB88-vdW and 0.16 (18%) in RPBE. On average rev-vdW-DF2 put the 7 from the gas 0.56 eV (77%) too low, the 5 splittings on the surface 0.29 eV (31%) too low and the 3 recombinations 0.28 eV (22%) too high. In rev-vdW-DF2, 29 differences between them of over 0.2 eV (0.87 on average) were 58% off, and 86% had the right sign. So rev-vdW-DF2 missed our pass mark (0.2 eV and 25%, with differences under 50% off and 85% right in sign). RPBE met it. Trends between faces are barely tested. No measured case had a halogen, a precursor or a large ligand, or was on Mo or a silicide.", "That check is of clean faces. Among spectators only two values were checked, water's binding among O on Ru and CO's barrier to burning among O on Rh (with 0.44 of a layer, against the measured 0.5), and the mean absolute error was 0.18 eV (20% of the mean size) in rev-vdW-DF2, 0.33 (37%) in r²SCAN+rVV10, 0.18 (21%) in optB88-vdW and 0.27 (30%) in RPBE. These are too few for a pass.", "A lower arrangement may exist. A fragment that is no step's reactant has seldom had such a start.", "Of 161 random states and tops on covered faces, a search twice as long from another seed found one lower by over 0.1 eV for 29 (18%), by 1.12 eV at most, and only a higher one for 25. It found one for 1 of the 2 that had none.", "In 14 random cases with no spin in the narrower cells, VASP's r²SCAN+rVV10 gave the saddles' heights over their two ends within 0.008 eV of this program's on average (1.0% of their mean size), and 0.04 eV at worst."], "outcome": "The top is a saddle that was converged on DFT's forces, with a negative curvature along its mode. DFT relaxations from its two sides gave the structures before and after it. Those could stop at 0.05 eV/Å, so either may be a shelf and no true minimum.", "top_above_the_reactants_eV": {"covered": {"rev-vdW-DF2": 1.34, "r²SCAN+rVV10": 1.64, "optB88-vdW": 1.28, "RPBE": 0.62, "range": "1.02 eV, 84% of their mean size (0.36 eV without RPBE)"}, "clean": {"rev-vdW-DF2": 0.24, "r²SCAN+rVV10": 0.35, "optB88-vdW": 0.3, "RPBE": 0.46}}, "top_above_the_free_molecule_eV": {"covered": {"rev-vdW-DF2": 0.0, "r²SCAN+rVV10": 0.16, "optB88-vdW": -0.22, "RPBE": 2.72, "range": "2.94 eV, 379% of their mean size (0.38 eV without RPBE)", "signs": "differ"}, "clean": {"rev-vdW-DF2": -1.5, "r²SCAN+rVV10": -1.51, "optB88-vdW": -1.47, "RPBE": 0.61}}, "entrance": "PET-MAD pressed the molecule through the layer onto the slab and lifted it off in several ways, and DFT relaxed only the highest point of the lowest one or two, with the height of its centre held and springs that keep its bonds from stretching far, which can raise it. A point whose layer then moved by over 0.8 Å is passed over, so the easiest way in may be lower. It lay 6.3 Å from the slab, and at 0.39 eV against the free molecule in rev-vdW-DF2. It was still 1.5 Å above the layer there, so that energy probably comes from bending the molecule or rearranging the layer, which weren't told apart. It may be a real cost of getting ready to bind, or may be the search's. The layer moved by up to 0.7 Å in that relaxation, so a point further in may lie higher.", "rates": {"about": "By transition-state theory, at kT/h over the highest in free energy of the top and the two sides, with no tunnelling, diffusion or count of equivalent paths. Where two fragments meet, a constant is per site, and is to be multiplied by both coverages. The adsorbate's atoms vibrate harmonically on a rigid slab, with imaginary modes and those under 50 cm⁻¹ raised to that, which understates the entropy of what is loosely bound. They leave out the layer's own vibrations and the entropy of its arrangements. The products apart have no energy here, so no rise to them is counted.", "°C": [200, 300, 400], "forward": {"rev-vdW-DF2_zero_point_change_to_the_top_eV": -0.05, "rev-vdW-DF2_prefactor_over_the_top_at_300_°C_per_s": "4.7e+13", "log10_rate_constant_per_s": {"rev-vdW-DF2": [-0.2, 2.3, 4.0], "r²SCAN+rVV10": [-3.4, -0.3, 1.8], "optB88-vdW": [0.5, 2.8, 4.5], "RPBE": [7.5, 8.7, 9.5], "range": [10.9, 9.0, 7.7], "range_without_RPBE": [3.9, 3.1, 2.7]}}, "from_the_gas": {"about": "Of an ideal gas that is trapped at every collision, and then either leaves or takes this step, on 15 sites a nm². It assumes a free way to where the path begins, which may be a ready hole in the layer, so the real chance may be orders of magnitude lower.", "collisions_per_site_and_s_at_10_Pa": [4900.0, 4500.0, 4100.0], "log10_chance_per_collision_if_the_way_in_is_free": {"rev-vdW-DF2": [-4.9, -4.7, -4.5], "r²SCAN+rVV10": [-6.6, -6.1, -5.8], "optB88-vdW": [-2.5, -2.8, -2.9], "RPBE": [-33.8, -28.6, -24.9], "range": [31.3, 25.8, 22.0], "range_without_RPBE": [4.1, 3.3, 2.9]}}}, "in_rev-vdW-DF2": {"apart": {"Si2Cl6*": "Si to 1 Co; Cl to 1 Co (×2)"}, "along_the_path": {"before": {"eV_against_the_top_on_the_structures_mesh": -0.79, "parting_Si2–Si5_Å": 2.4, "bonded": "Si to 1 Co; Cl to 1 Co (×2)"}, "top": {"eV_against_the_top_on_the_structures_mesh": 0.0, "parting_Si2–Si5_Å": 3.27, "bonded": "Si to 1 Co; Cl to 1 Co"}, "after": {"eV_against_the_top_on_the_structures_mesh": -0.41, "parting_Si2–Si5_Å": 4.58, "bonded": "Si to 1 Co; Cl to 1 Co"}}, "at_the_top": {"bonds_to_the_slab_Å": {"Si2–Co(s)": [2.27], "Cl3–Co(s)": [2.23]}, "own_bonds_Å": {"Cl1–Si2": 2.15, "Si2–Cl3": 2.44, "Si2–Cl4": 2.15, "Si5–Cl6": 2.14, "Si5–Cl7": 2.16, "Si5–Cl8": 2.18}, "bader_charge_e": -0.99, "bader_charges_e": {"Cl1": -0.72, "Si2": 1.55, "Cl3": -0.56, "Cl4": -0.72, "Si5": 1.67, "Cl6": -0.73, "Cl7": -0.74, "Cl8": -0.74}, "work_function_eV": {"the_layer_alone": 2.69, "with_it": 4.83}, "wavenumbers_cm-1": "112i 33 38 45 60 73 81 93 99 117 124 132 151 156 191 194 208 221 256 373 399 417 426 444", "to_the_nearest_spectators_Å": ["Cl4–H(l) 2.55", "Cl3–H(l) 2.64", "Cl4–H(l) 2.75"], "structure_Å": "Cl1 0.00 0.00 2.76; Si2 1.78 -1.00 2.07; Cl3 0.40 -3.01 1.92; Cl4 3.14 -0.35 3.60; Si5 1.29 -2.74 4.81; Cl6 0.51 -1.33 6.20; Cl7 3.13 -3.37 5.75; Cl8 0.04 -4.47 5.23; Co(s) 2.61 -0.50 0.02; Co(s) -0.29 -3.53 -0.14; H(l) 3.69 2.13 3.35; H(l) -1.72 -4.10 3.07; H(l) 5.21 -2.14 3.34"}}, "notes": ["Some of the clean face's values are from a cell of another width.", "In RPBE the reactant lies above the free molecule at this structure, so barriers and rates from that state mean little there."], "doubts": ["Some of these results are doubtful; see the notes after them."], "notes_on_the_results": {"doubts": ["In rev-vdW-DF2 2 of 5 starts of Si2Cl6* on the clean face didn't stay as they were. The lowest of those became SiCl2SiCl3* + Cl*, 0.03 eV above the given state, which may be short-lived.", "Past the top one product has yet to bond to the surface. DFT didn't follow the rest of the way, so the barrier may be too low."]}, "run_times": ["a search for a fragment's layers with the learned potential PET-MAD (248 atoms): 10,028 s on 16 vCPUs (AMD EPYC).", "anneals by molecular dynamics, and relaxations with a learned potential, and not DFT (188 atoms): 56 s on one shared H100.", "relaxations with a learned potential, and not DFT (188 atoms): 2 s on one shared H100.", "rev-vdW-DF2 relaxation of a slab in our DFT code, 4 runs (188 atoms): 474 to 707 s each on 16 vCPUs (AMD EPYC).", "rev-vdW-DF2 single point on a slab in our DFT code, with a search for lower electronic states, 3 runs (188 to 196 atoms): 62 to 5,496 s each on 16 vCPUs (AMD EPYC, Intel Xeon).", "a search for a fragment's poses with the learned potential PET-MAD (136 atoms): 1,127 s on 16 vCPUs (AMD EPYC).", "a search for a step's saddles with the learned potential PET-MAD, 2 runs (136 to 196 atoms): 1,781 to 6,508 s each on 16 vCPUs (AMD EPYC, Intel Xeon).", "a search for a fragment's poses among spectators with the learned potential PET-MAD (196 atoms): 3,679 s on 16 vCPUs (AMD EPYC).", "rev-vdW-DF2 search for a saddle and its ends in our DFT code, with the learned potential PET-MAD choosing the steps (196 atoms): 3,017 s on 16 vCPUs (Intel Xeon).", "r²SCAN+rVV10 single point on a slab in our DFT code, with a search for lower electronic states, 2 runs (188 to 196 atoms): 437 to 589 s each on 16 vCPUs (AMD EPYC, Intel Xeon).", "optB88-vdW single point on a slab in our DFT code, with a search for lower electronic states, 2 runs (188 to 196 atoms): 97 to 115 s each on 16 vCPUs (AMD EPYC, Intel Xeon).", "RPBE single point on a slab in our DFT code, with a search for lower electronic states, 2 runs (188 to 196 atoms): 69 to 93 s each on 16 vCPUs (AMD EPYC, Intel Xeon).", "rev-vdW-DF2 force constants of an adsorbate by finite differences in our DFT code, 2 runs (196 atoms): 1,056 to 1,621 s each on 16 vCPUs (Intel Xeon)."]}